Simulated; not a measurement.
{"material": "amorphous Hf₀.₈Si₀.₂O₂ on 4H-SiC", "family": "amorphous insulators on GaN and silicon carbide", "design": {"channel": "4H-SiC", "host": "Hf", "guest": "Si", "share": 0.2, "nitrogen": 0}, "what": "one periodic stack of amorphous Hf₀.₈Si₀.₂O₂ and 4H-SiC(0001), with two interfaces", "formula": "Hf24C120H24O72Si126", "method": "Quenched from the melt with the learned potential PET-MAD, and partly relaxed in r²SCAN with the channel's inner planes held. The barriers use this stack's line-up, HSE06 edges for the channel, and dielectric-dependent PBE0 edges for the vibrating glass. The channel is two mirrored halves, whose backs are capped with hydrogen and face each other across a gap.", "check_against_measurements": {"summary": "Barriers for holes were compared with 18 photoemission values from three groups, mostly of simple oxides on GaN. A change of insulator within one group's values was 0.63 eV off, against 1.03 eV for predicting no change, but among the metal oxides alone it was hardly better than predicting no change. Barriers for electrons failed the same check (1.6 eV off, no better than no change), and oxynitrides, the interface's own dipole and the other properties are unchecked.", "properties": {"barrier for holes": {"bar": "missed, with an error in a change of 0.63 eV, where 0.5 was allowed and predicting no change gives 1.03", "least_change_taken_as_resolved": "0.65 eV"}}, "failed": {"barrier for electrons": "an error in a change of 1.63 eV, against a bar of 0.50 and 1.60 for predicting no change"}}, "known_limit": "Against 12 measured cases on GaN and SiC, ten of this method's conduction edges were within about 0.8 eV, as often high as low. MgO's was about 3 eV too low, and that of an oxide of Al and Ti 1.5 eV too high. So a change in the barrier for electrons between insulators was no better than predicting none.", "caveats": ["By our own rule, a cell is partly crystallised if its cations' strongest Bragg peak is over half a perfect crystal's. Glassy ones have 0.15 to 0.4 of it, and some lie between.", "The hybrid's gaps of these glasses can miss those of real films by about 2 eV either way. Silica's is 9.9 eV against a measured 8.9 (Afanas'ev and Stesmans, 2000), and MgO's barriers on GaN are 2.3 eV for holes and 0.1 for electrons, against a measured 1.2 and 2.8 (Supardan and colleagues, 2019)."], "against_photoemission": "This very pair wasn't compared. In the check's HfO₂ on 4H-SiC, the insulator's conduction edge over the channel's valence edge is 0.23 eV above one group's measured value, and the barrier for holes is 0.57 eV above one group's measured value. This design may miss by another amount.", "quench_ps": 13.8, "partly_crystallised": false, "strongest_bragg_peak_of_the_cations": 0.338, "barriers_ev": {"electrons": 1.508, "holes": 1.952}, "r2scan_gap_at_one_k_point_ev": 2.317, "largest_force_left_ev_angstrom": 0.13, "structure_from_learned_potential": {"lattice_angstrom": [[9.228, 5.328, 0.0], [-9.228, 5.328, 0.0], [0.0, 0.0, 44.313]], "sites_fractional": [["Si", 0.9938, 0.4963, 0.6185], ["Si", 0.1669, 0.8403, 0.6176], ["Si", 0.9947, 0.9974, 0.6185], ["Si", 0.1667, 0.333, 0.6195], ["Si", 0.3317, 0.6684, 0.6186], ["Si", 0.3358, 0.1688, 0.618], ["Si", 0.5003, 0.503, 0.618], ["Si", 0.6661, 0.8359, 0.6178], ["Si", 0.4986, 0.9997, 0.6184], ["Si", 0.6598, 0.3307, 0.6169], ["Si", 0.8383, 0.67, 0.6199], ["Si", 0.8314, 0.1699, 0.618], ["C", 0.162, 0.6668, 0.6057], ["C", 0.3349, 0.0024, 0.6037], ["C", 0.1652, 0.1654, 0.6054], ["C", 0.3313, 0.5009, 0.6049], ["C", 0.4983, 0.8337, 0.6041], ["C", 0.4967, 0.3356, 0.6033], ["C", 0.6699, 0.6691, 0.605], ["C", 0.8328, 0.0035, 0.6043], ["C", 0.6643, 0.1653, 0.6036], ["C", 0.8307, 0.4998, 0.6049], ["C", 0.9993, 0.8351, 0.6035], ["C", 0.0008, 0.3347, 0.6047], ["Si", 0.1654, 0.6664, 0.562], ["Si", 0.3338, 0.0006, 0.5614], ["Si", 0.1664, 0.1664, 0.562], ["Si", 0.3328, 0.5, 0.5619], ["Si", 0.4997, 0.8335, 0.5616], ["Si", 0.4991, 0.3336, 0.5612], ["Si", 0.6676, 0.667, 0.562], ["Si", 0.8333, 0.0007, 0.5616], ["Si", 0.666, 0.1659, 0.5613], ["Si", 0.8331, 0.5004, 0.5618], ["Si", 0.9996, 0.8336, 0.5614], ["Si", 0.0004, 0.3338, 0.5617], ["C", 0.1667, 0.5, 0.5475], ["C", 0.3333, 0.8333, 0.5475], ["C", 0.1667, 1.0, 0.5475], ["C", 0.3333, 0.3333, 0.5475], ["C", 0.5, 0.6667, 0.5475], ["C", 0.5, 0.1667, 0.5475], ["C", 0.6667, 0.5, 0.5475], ["C", 0.8333, 0.8333, 0.5475], ["C", 0.6667, 1.0, 0.5475], ["C", 0.8333, 0.3333, 0.5475], ["C", 0.0, 0.6667, 0.5475], ["C", 0.0, 0.1667, 0.5475], ["Si", 0.1667, 0.5, 0.5048], ["Si", 0.3333, 0.8333, 0.5048], ["Si", 0.1667, 1.0, 0.5048], ["Si", 0.3333, 0.3333, 0.5048], ["Si", 0.5, 0.6667, 0.5048], ["Si", 0.5, 0.1667, 0.5048], ["Si", 0.6667, 0.5, 0.5048], ["Si", 0.8333, 0.8333, 0.5048], ["Si", 0.6667, 1.0, 0.5048], ["Si", 0.8333, 0.3333, 0.5048], ["Si", 0.0, 0.6667, 0.5048], ["Si", 0.0, 0.1667, 0.5048], ["C", 0.1667, 0.6667, 0.4906], ["C", 0.3333, 0.0, 0.4906], ["C", 0.1667, 0.1667, 0.4906], ["C", 0.3333, 0.5, 0.4906], ["C", 0.5, 0.8333, 0.4906], ["C", 0.5, 0.3333, 0.4906], ["C", 0.6667, 0.6667, 0.4906], ["C", 0.8333, 0.0, 0.4906], ["C", 0.6667, 0.1667, 0.4906], ["C", 0.8333, 0.5, 0.4906], ["C", 0.0, 0.8333, 0.4906], ["C", 0.0, 0.3333, 0.4906], ["Si", 0.1667, 0.6667, 0.448], ["Si", 0.3333, 0.0, 0.448], ["Si", 0.1667, 0.1667, 0.448], ["Si", 0.3333, 0.5, 0.448], ["Si", 0.5, 0.8333, 0.448], ["Si", 0.5, 0.3333, 0.448], ["Si", 0.6667, 0.6667, 0.448], ["Si", 0.8333, 0.0, 0.448], ["Si", 0.6667, 0.1667, 0.448], ["Si", 0.8333, 0.5, 0.448], ["Si", 0.0, 0.8333, 0.448], ["Si", 0.0, 0.3333, 0.448], ["C", 1.0, 0.5, 0.4339], ["C", 0.1667, 0.8333, 0.4339], ["C", 0.0, 0.0, 0.4339], ["C", 0.1667, 0.3333, 0.4339], ["C", 0.3333, 0.6667, 0.4339], ["C", 0.3333, 0.1667, 0.4339], ["C", 0.5, 0.5, 0.4339], ["C", 0.6667, 0.8333, 0.4339], ["C", 0.5, 1.0, 0.4339], ["C", 0.6667, 0.3333, 0.4339], ["C", 0.8333, 0.6667, 0.4339], ["C", 0.8333, 0.1667, 0.4339], ["Si", 1.0, 0.5, 0.3911], ["Si", 0.1667, 0.8333, 0.3911], ["Si", 0.0, 0.0, 0.3911], ["Si", 0.1667, 0.3333, 0.3911], ["Si", 0.3333, 0.6667, 0.3911], ["Si", 0.3333, 0.1667, 0.3911], ["Si", 0.5, 0.5, 0.3911], ["Si", 0.6667, 0.8333, 0.3911], ["Si", 0.5, 1.0, 0.3911], ["Si", 0.6667, 0.3333, 0.3911], ["Si", 0.8333, 0.6667, 0.3911], ["Si", 0.8333, 0.1667, 0.3911], ["C", 0.1667, 0.6667, 0.3769], ["C", 0.3333, 0.0, 0.3769], ["C", 0.1667, 0.1667, 0.3769], ["C", 0.3333, 0.5, 0.3769], ["C", 0.5, 0.8333, 0.3769], ["C", 0.5, 0.3333, 0.3769], ["C", 0.6667, 0.6667, 0.3769], ["C", 0.8333, 0.0, 0.3769], ["C", 0.6667, 0.1667, 0.3769], ["C", 0.8333, 0.5, 0.3769], ["C", 0.0, 0.8333, 0.3769], ["C", 0.0, 0.3333, 0.3769], ["H", 0.1667, 0.6667, 0.3528], ["H", 0.3333, 0.0, 0.3528], ["H", 0.1667, 0.1667, 0.3528], ["H", 0.3333, 0.5, 0.3528], ["H", 0.5, 0.8333, 0.3528], ["H", 0.5, 0.3333, 0.3528], ["H", 0.6667, 0.6667, 0.3528], ["H", 0.8333, 0.0, 0.3528], ["H", 0.6667, 0.1667, 0.3528], ["H", 0.8333, 0.5, 0.3528], ["H", 0.0, 0.8333, 0.3528], ["H", 0.0, 0.3333, 0.3528], ["Si", 0.009, 0.5088, 0.998], ["Si", 0.1702, 0.8364, 0.9996], ["Si", 0.0013, 0.0054, 0.9995], ["Si", 0.1627, 0.3325, 0.9995], ["Si", 0.3329, 0.6727, 0.998], ["Si", 0.3322, 0.1667, 0.999], ["Si", 0.5005, 0.5021, 0.0073], ["Si", 0.6646, 0.8362, 0.9992], ["Si", 0.4968, 0.0016, 0.0004], ["Si", 0.6771, 0.3374, 0.999], ["Si", 0.8385, 0.6717, 0.9994], ["Si", 0.8283, 0.1672, 0.0007], ["C", 0.1699, 0.6709, 0.0149], ["C", 0.3328, 0.0036, 0.0149], ["C", 0.1679, 0.1694, 0.0139], ["C", 0.3324, 0.502, 0.0128], ["C", 0.5005, 0.8352, 0.0137], ["C", 0.5042, 0.3352, 0.0124], ["C", 0.6683, 0.6699, 0.0138], ["C", 0.8324, 0.0015, 0.0138], ["C", 0.6651, 0.1686, 0.0148], ["C", 0.8381, 0.5053, 0.0132], ["C", 0.0022, 0.8383, 0.0136], ["C", 0.998, 0.3353, 0.0137], ["Si", 0.1672, 0.6677, 0.0566], ["Si", 0.3326, 0.0, 0.0568], ["Si", 0.1662, 0.1662, 0.0565], ["Si", 0.3323, 0.5006, 0.057], ["Si", 0.4997, 0.8339, 0.0564], ["Si", 0.5009, 0.3327, 0.057], ["Si", 0.6675, 0.6678, 0.0573], ["Si", 0.8331, 0.0005, 0.0566], ["Si", 0.6667, 0.1671, 0.057], ["Si", 0.8351, 0.5011, 0.0562], ["Si", 0.001, 0.8343, 0.0564], ["Si", 0.9993, 0.3338, 0.0563], ["C", 0.1667, 0.5, 0.0709], ["C", 0.3333, 0.8333, 0.0709], ["C", 0.1667, 1.0, 0.0709], ["C", 0.3333, 0.3333, 0.0709], ["C", 0.5, 0.6667, 0.0709], ["C", 0.5, 0.1667, 0.0709], ["C", 0.6667, 0.5, 0.0709], ["C", 0.8333, 0.8333, 0.0709], ["C", 0.6667, 1.0, 0.0709], ["C", 0.8333, 0.3333, 0.0709], ["C", 0.0, 0.6667, 0.0709], ["C", 0.0, 0.1667, 0.0709], ["Si", 0.1667, 0.5, 0.1136], ["Si", 0.3333, 0.8333, 0.1136], ["Si", 0.1667, 1.0, 0.1136], ["Si", 0.3333, 0.3333, 0.1136], ["Si", 0.5, 0.6667, 0.1136], ["Si", 0.5, 0.1667, 0.1136], ["Si", 0.6667, 0.5, 0.1136], ["Si", 0.8333, 0.8333, 0.1136], ["Si", 0.6667, 1.0, 0.1136], ["Si", 0.8333, 0.3333, 0.1136], ["Si", 0.0, 0.6667, 0.1136], ["Si", 0.0, 0.1667, 0.1136], ["C", 0.1667, 0.6667, 0.1279], ["C", 0.3333, 0.0, 0.1279], ["C", 0.1667, 0.1667, 0.1279], ["C", 0.3333, 0.5, 0.1279], ["C", 0.5, 0.8333, 0.1279], ["C", 0.5, 0.3333, 0.1279], ["C", 0.6667, 0.6667, 0.1279], ["C", 0.8333, 0.0, 0.1279], ["C", 0.6667, 0.1667, 0.1279], ["C", 0.8333, 0.5, 0.1279], ["C", 0.0, 0.8333, 0.1279], ["C", 0.0, 0.3333, 0.1279], ["Si", 0.1667, 0.6667, 0.1705], ["Si", 0.3333, 0.0, 0.1705], ["Si", 0.1667, 0.1667, 0.1705], ["Si", 0.3333, 0.5, 0.1705], ["Si", 0.5, 0.8333, 0.1705], ["Si", 0.5, 0.3333, 0.1705], ["Si", 0.6667, 0.6667, 0.1705], ["Si", 0.8333, 0.0, 0.1705], ["Si", 0.6667, 0.1667, 0.1705], ["Si", 0.8333, 0.5, 0.1705], ["Si", 0.0, 0.8333, 0.1705], ["Si", 0.0, 0.3333, 0.1705], ["C", 1.0, 0.5, 0.1845], ["C", 0.1667, 0.8333, 0.1845], ["C", 0.0, 0.0, 0.1845], ["C", 0.1667, 0.3333, 0.1845], ["C", 0.3333, 0.6667, 0.1845], ["C", 0.3333, 0.1667, 0.1845], ["C", 0.5, 0.5, 0.1845], ["C", 0.6667, 0.8333, 0.1845], ["C", 0.5, 1.0, 0.1845], ["C", 0.6667, 0.3333, 0.1845], ["C", 0.8333, 0.6667, 0.1845], ["C", 0.8333, 0.1667, 0.1845], ["Si", 1.0, 0.5, 0.2273], ["Si", 0.1667, 0.8333, 0.2273], ["Si", 0.0, 0.0, 0.2273], ["Si", 0.1667, 0.3333, 0.2273], ["Si", 0.3333, 0.6667, 0.2273], ["Si", 0.3333, 0.1667, 0.2273], ["Si", 0.5, 0.5, 0.2273], ["Si", 0.6667, 0.8333, 0.2273], ["Si", 0.5, 1.0, 0.2273], ["Si", 0.6667, 0.3333, 0.2273], ["Si", 0.8333, 0.6667, 0.2273], ["Si", 0.8333, 0.1667, 0.2273], ["C", 0.1667, 0.6667, 0.2415], ["C", 0.3333, 0.0, 0.2415], ["C", 0.1667, 0.1667, 0.2415], ["C", 0.3333, 0.5, 0.2415], ["C", 0.5, 0.8333, 0.2415], ["C", 0.5, 0.3333, 0.2415], ["C", 0.6667, 0.6667, 0.2415], ["C", 0.8333, 0.0, 0.2415], ["C", 0.6667, 0.1667, 0.2415], ["C", 0.8333, 0.5, 0.2415], ["C", 0.0, 0.8333, 0.2415], ["C", 0.0, 0.3333, 0.2415], ["H", 0.1667, 0.6667, 0.2657], ["H", 0.3333, 0.0, 0.2657], ["H", 0.1667, 0.1667, 0.2657], ["H", 0.3333, 0.5, 0.2657], ["H", 0.5, 0.8333, 0.2657], ["H", 0.5, 0.3333, 0.2657], ["H", 0.6667, 0.6667, 0.2657], ["H", 0.8333, 0.0, 0.2657], ["H", 0.6667, 0.1667, 0.2657], ["H", 0.8333, 0.5, 0.2657], ["H", 0.0, 0.8333, 0.2657], ["H", 0.0, 0.3333, 0.2657], ["Si", 0.1495, 0.3245, 0.6936], ["O", 0.5879, 0.9202, 0.7931], ["Hf", 0.297, 0.5486, 0.8143], ["O", 0.1808, 0.84, 0.963], ["O", 0.0338, 0.8059, 0.8645], ["O", 0.1444, 0.3098, 0.8993], ["Hf", 0.798, 0.9964, 0.8679], ["O", 0.3404, 0.1552, 0.8931], ["O", 0.638, 0.3106, 0.6525], ["O", 0.5494, 0.7353, 0.7038], ["Hf", 0.7911, 0.8201, 0.6864], ["Si", 0.9202, 0.6696, 0.8846], ["O", 0.4414, 0.6219, 0.7832], ["O", 0.81, 0.1615, 0.9631], ["Hf", 0.9102, 0.2604, 0.8011], ["Hf", 0.4378, 0.823, 0.6883], ["O", 0.8651, 0.6856, 0.6568], ["O", 0.9979, 0.6245, 0.9088], ["O", 0.8864, 0.4558, 0.8018], ["Si", 0.8816, 0.3224, 0.6791], ["O", 0.6225, 0.5613, 0.8193], ["Hf", 0.4588, 0.9874, 0.8137], ["O", 0.882, 0.2978, 0.917], ["Hf", 0.2226, 0.1604, 0.8067], ["O", 0.3268, 0.6745, 0.962], ["O", 0.4922, 0.997, 0.6561], ["Hf", 0.2065, 0.8885, 0.7461], ["O", 0.6014, 0.8893, 0.8844], ["O", 0.2659, 0.3623, 0.8314], ["O", 0.8097, 0.8564, 0.7739], ["Hf", 0.2314, 0.9669, 0.8667], ["O", 0.2898, 0.4573, 0.708], ["O", 0.4475, 0.6918, 0.8448], ["O", 0.3235, 0.0484, 0.7101], ["O", 0.6012, 0.1613, 0.9172], ["O", 0.7065, 0.5373, 0.7655], ["O", 0.9368, 0.5508, 0.7162], ["O", 0.8079, 0.7296, 0.8991], ["O", 0.8282, 0.1437, 0.763], ["O", 0.6719, 0.8299, 0.9622], ["Hf", 0.5223, 0.175, 0.6866], ["O", 0.4257, 0.2847, 0.7949], ["O", 0.3324, 0.6807, 0.6551], ["O", 0.9837, 0.9827, 0.6559], ["O", 0.3409, 0.1624, 0.6556], ["O", 0.6715, 0.8458, 0.6543], ["Hf", 0.2875, 0.3, 0.8754], ["O", 0.8579, 0.1603, 0.8403], ["O", 0.1018, 0.4489, 0.7873], ["O", 0.3969, 0.97, 0.7682], ["O", 0.8517, 0.9726, 0.7151], ["O", 0.1643, 0.324, 0.6565], ["O", 0.974, 0.4811, 0.6575], ["Hf", 0.7317, 0.4606, 0.7275], ["Si", 0.0585, 0.5805, 0.7943], ["O", 0.3993, 0.908, 0.8567], ["O", 0.3376, 0.1694, 0.9625], ["O", 0.2839, 0.0093, 0.8204], ["Hf", 0.6397, 0.7568, 0.7994], ["O", 0.7939, 0.5455, 0.8635], ["O", 0.0309, 0.5262, 0.9622], ["Hf", 0.0057, 0.2189, 0.9314], ["O", 0.5543, 0.0171, 0.713], ["Hf", 0.1824, 0.6901, 0.9329], ["Si", 0.7413, 0.2417, 0.9385], ["O", 0.2435, 0.7633, 0.7087], ["O", 0.136, 0.0163, 0.7653], ["O", 0.1684, 0.8579, 0.6545], ["O", 0.5254, 0.3507, 0.7071], ["O", 0.4781, 0.4742, 0.8821], ["Hf", 0.1663, 0.0369, 0.6835], ["O", 0.4898, 0.0062, 0.9644], ["O", 0.2597, 0.8949, 0.9087], ["O", 0.6475, 0.2765, 0.7556], ["O", 0.0393, 0.8502, 0.7081], ["O", 0.6992, 0.3344, 0.9623], ["O", 0.6279, 0.1823, 0.8088], ["O", 0.7448, 0.2903, 0.7], ["Hf", 0.8313, 0.842, 0.9384], ["O", 0.99, 0.0131, 0.962], ["O", 0.4997, 0.507, 0.6545], ["O", 0.7139, 0.6279, 0.7075], ["Hf", 0.3969, 0.0692, 0.9324], ["O", 0.0889, 0.7034, 0.7694], ["O", 0.7488, 0.8284, 0.8415], ["Hf", 0.4934, 0.5216, 0.6977], ["Hf", 0.653, 0.6157, 0.8627], ["O", 0.1503, 0.3233, 0.9634], ["O", 0.3148, 0.6872, 0.8977], ["Hf", 0.6389, 0.3911, 0.7969], ["O", 0.8976, 0.0216, 0.9077], ["O", 0.0054, 0.3314, 0.7012], ["O", 0.839, 0.6915, 0.963], ["O", 0.8357, 0.1912, 0.6549], ["O", 0.183, 0.6583, 0.8203], ["O", 0.157, 0.1063, 0.8508], ["Hf", 0.9513, 0.0319, 0.7548], ["Hf", 0.6174, 0.0792, 0.7552], ["O", 0.1333, 0.176, 0.7075], ["Si", 0.4324, 0.786, 0.8735], ["Hf", 0.0484, 0.6855, 0.6856], ["O", 0.0463, 0.1766, 0.7913]]}, "structure_after_r2scan": {"lattice_angstrom": [[9.228, 5.328, 0.0], [-9.228, 5.328, 0.0], [0.0, 0.0, 44.313]], "sites_fractional": [["Si", 0.9936, 0.4941, 0.6178], ["Si", 0.1626, 0.8336, 0.6181], ["Si", 0.9975, 0.9968, 0.6186], ["Si", 0.1666, 0.3315, 0.619], ["Si", 0.3282, 0.6675, 0.6193], ["Si", 0.3321, 0.1644, 0.6195], ["Si", 0.4994, 0.5017, 0.6189], ["Si", 0.6641, 0.8358, 0.6175], ["Si", 0.4982, 1.0, 0.6179], ["Si", 0.6586, 0.3299, 0.6173], ["Si", 0.8322, 0.6691, 0.6182], ["Si", 0.832, 0.1691, 0.6179], ["C", 0.1607, 0.6641, 0.6052], ["C", 0.3315, 0.9989, 0.6044], ["C", 0.1654, 0.1648, 0.6052], ["C", 0.3313, 0.5014, 0.6055], ["C", 0.4959, 0.8322, 0.6044], ["C", 0.4943, 0.3333, 0.6041], ["C", 0.6649, 0.6682, 0.6043], ["C", 0.8327, 0.0018, 0.6047], ["C", 0.6646, 0.1654, 0.6036], ["C", 0.8295, 0.4987, 0.6049], ["C", 0.9985, 0.8331, 0.6033], ["C", 0.0005, 0.3328, 0.6041], ["Si", 0.1653, 0.6659, 0.5619], ["Si", 0.333, 0.0, 0.5617], ["Si", 0.1667, 0.1662, 0.5621], ["Si", 0.3331, 0.5004, 0.5622], ["Si", 0.4991, 0.8329, 0.5616], ["Si", 0.4983, 0.3331, 0.5617], ["Si", 0.6662, 0.6668, 0.5617], ["Si", 0.8335, 0.0004, 0.5618], ["Si", 0.6661, 0.166, 0.5614], ["Si", 0.8327, 0.4999, 0.5618], ["Si", 0.9999, 0.8334, 0.5614], ["Si", 0.0003, 0.3332, 0.5615], ["C", 0.1667, 0.5, 0.5475], ["C", 0.3333, 0.8333, 0.5475], ["C", 0.1667, 1.0, 0.5475], ["C", 0.3333, 0.3333, 0.5475], ["C", 0.5, 0.6667, 0.5475], ["C", 0.5, 0.1667, 0.5475], ["C", 0.6667, 0.5, 0.5475], ["C", 0.8333, 0.8333, 0.5475], ["C", 0.6667, 1.0, 0.5475], ["C", 0.8333, 0.3333, 0.5475], ["C", 0.0, 0.6667, 0.5475], ["C", 0.0, 0.1667, 0.5475], ["Si", 0.1667, 0.5, 0.5048], ["Si", 0.3333, 0.8333, 0.5048], ["Si", 0.1667, 1.0, 0.5048], ["Si", 0.3333, 0.3333, 0.5048], ["Si", 0.5, 0.6667, 0.5048], ["Si", 0.5, 0.1667, 0.5048], ["Si", 0.6667, 0.5, 0.5048], ["Si", 0.8333, 0.8333, 0.5048], ["Si", 0.6667, 1.0, 0.5048], ["Si", 0.8333, 0.3333, 0.5048], ["Si", 0.0, 0.6667, 0.5048], ["Si", 0.0, 0.1667, 0.5048], ["C", 0.1667, 0.6667, 0.4906], ["C", 0.3333, 0.0, 0.4906], ["C", 0.1667, 0.1667, 0.4906], ["C", 0.3333, 0.5, 0.4906], ["C", 0.5, 0.8333, 0.4906], ["C", 0.5, 0.3333, 0.4906], ["C", 0.6667, 0.6667, 0.4906], ["C", 0.8333, 0.0, 0.4906], ["C", 0.6667, 0.1667, 0.4906], ["C", 0.8333, 0.5, 0.4906], ["C", 0.0, 0.8333, 0.4906], ["C", 0.0, 0.3333, 0.4906], ["Si", 0.1667, 0.6667, 0.448], ["Si", 0.3333, 0.0, 0.448], ["Si", 0.1667, 0.1667, 0.448], ["Si", 0.3333, 0.5, 0.448], ["Si", 0.5, 0.8333, 0.448], ["Si", 0.5, 0.3333, 0.448], ["Si", 0.6667, 0.6667, 0.448], ["Si", 0.8333, 0.0, 0.448], ["Si", 0.6667, 0.1667, 0.448], ["Si", 0.8333, 0.5, 0.448], ["Si", 0.0, 0.8333, 0.448], ["Si", 0.0, 0.3333, 0.448], ["C", 1.0, 0.5, 0.4339], ["C", 0.1667, 0.8333, 0.4339], ["C", 0.0, 0.0, 0.4339], ["C", 0.1667, 0.3333, 0.4339], ["C", 0.3333, 0.6667, 0.4339], ["C", 0.3333, 0.1667, 0.4339], ["C", 0.5, 0.5, 0.4339], ["C", 0.6667, 0.8333, 0.4339], ["C", 0.5, 1.0, 0.4339], ["C", 0.6667, 0.3333, 0.4339], ["C", 0.8333, 0.6667, 0.4339], ["C", 0.8333, 0.1667, 0.4339], ["Si", 1.0, 0.5, 0.3911], ["Si", 0.1667, 0.8333, 0.3911], ["Si", 0.0, 0.0, 0.3911], ["Si", 0.1667, 0.3333, 0.3911], ["Si", 0.3333, 0.6667, 0.3911], ["Si", 0.3333, 0.1667, 0.3911], ["Si", 0.5, 0.5, 0.3911], ["Si", 0.6667, 0.8333, 0.3911], ["Si", 0.5, 1.0, 0.3911], ["Si", 0.6667, 0.3333, 0.3911], ["Si", 0.8333, 0.6667, 0.3911], ["Si", 0.8333, 0.1667, 0.3911], ["C", 0.1667, 0.6667, 0.3769], ["C", 0.3333, 0.0, 0.3769], ["C", 0.1667, 0.1667, 0.3769], ["C", 0.3333, 0.5, 0.3769], ["C", 0.5, 0.8333, 0.3769], ["C", 0.5, 0.3333, 0.3769], ["C", 0.6667, 0.6667, 0.3769], ["C", 0.8333, 0.0, 0.3769], ["C", 0.6667, 0.1667, 0.3769], ["C", 0.8333, 0.5, 0.3769], ["C", 0.0, 0.8333, 0.3769], ["C", 0.0, 0.3333, 0.3769], ["H", 0.1667, 0.6667, 0.3528], ["H", 0.3333, 0.0, 0.3528], ["H", 0.1667, 0.1667, 0.3528], ["H", 0.3333, 0.5, 0.3528], ["H", 0.5, 0.8333, 0.3528], ["H", 0.5, 0.3333, 0.3528], ["H", 0.6667, 0.6667, 0.3528], ["H", 0.8333, 0.0, 0.3528], ["H", 0.6667, 0.1667, 0.3528], ["H", 0.8333, 0.5, 0.3528], ["H", 0.0, 0.8333, 0.3528], ["H", 0.0, 0.3333, 0.3528], ["Si", 0.0102, 0.505, 0.9987], ["Si", 0.1733, 0.8335, 0.9991], ["Si", 0.0013, 0.0009, 0.9995], ["Si", 0.1631, 0.3287, 0.9991], ["Si", 0.3353, 0.6688, 0.9992], ["Si", 0.3342, 0.163, 0.9985], ["Si", 0.5013, 0.4993, 0.0069], ["Si", 0.6657, 0.833, 0.9995], ["Si", 0.4998, 0.9981, 0.0011], ["Si", 0.679, 0.3342, 0.9989], ["Si", 0.8388, 0.6675, 0.9995], ["Si", 0.8302, 0.1642, 0.0009], ["C", 0.1713, 0.6687, 0.0151], ["C", 0.3347, 0.0007, 0.0148], ["C", 0.1691, 0.1659, 0.0134], ["C", 0.3326, 0.4977, 0.0133], ["C", 0.5021, 0.8322, 0.0144], ["C", 0.5055, 0.3326, 0.0119], ["C", 0.6691, 0.6667, 0.014], ["C", 0.8338, 0.9988, 0.0139], ["C", 0.6671, 0.1662, 0.015], ["C", 0.839, 0.5022, 0.0133], ["C", 0.004, 0.835, 0.0132], ["C", 0.9994, 0.3321, 0.0138], ["Si", 0.1675, 0.6676, 0.0566], ["Si", 0.3326, 0.9995, 0.0567], ["Si", 0.1664, 0.1655, 0.0562], ["Si", 0.3323, 0.4996, 0.057], ["Si", 0.5001, 0.8333, 0.0566], ["Si", 0.5011, 0.3324, 0.0568], ["Si", 0.6674, 0.6672, 0.0573], ["Si", 0.8332, 0.0, 0.0566], ["Si", 0.6671, 0.1669, 0.057], ["Si", 0.8351, 0.5005, 0.0561], ["Si", 0.0015, 0.8337, 0.0561], ["Si", 0.9995, 0.333, 0.0563], ["C", 0.1667, 0.5, 0.0709], ["C", 0.3333, 0.8333, 0.0709], ["C", 0.1667, 1.0, 0.0709], ["C", 0.3333, 0.3333, 0.0709], ["C", 0.5, 0.6667, 0.0709], ["C", 0.5, 0.1667, 0.0709], ["C", 0.6667, 0.5, 0.0709], ["C", 0.8333, 0.8333, 0.0709], ["C", 0.6667, 1.0, 0.0709], ["C", 0.8333, 0.3333, 0.0709], ["C", 0.0, 0.6667, 0.0709], ["C", 0.0, 0.1667, 0.0709], ["Si", 0.1667, 0.5, 0.1136], ["Si", 0.3333, 0.8333, 0.1136], ["Si", 0.1667, 1.0, 0.1136], ["Si", 0.3333, 0.3333, 0.1136], ["Si", 0.5, 0.6667, 0.1136], ["Si", 0.5, 0.1667, 0.1136], ["Si", 0.6667, 0.5, 0.1136], ["Si", 0.8333, 0.8333, 0.1136], ["Si", 0.6667, 1.0, 0.1136], ["Si", 0.8333, 0.3333, 0.1136], ["Si", 0.0, 0.6667, 0.1136], ["Si", 0.0, 0.1667, 0.1136], ["C", 0.1667, 0.6667, 0.1279], ["C", 0.3333, 0.0, 0.1279], ["C", 0.1667, 0.1667, 0.1279], ["C", 0.3333, 0.5, 0.1279], ["C", 0.5, 0.8333, 0.1279], ["C", 0.5, 0.3333, 0.1279], ["C", 0.6667, 0.6667, 0.1279], ["C", 0.8333, 0.0, 0.1279], ["C", 0.6667, 0.1667, 0.1279], ["C", 0.8333, 0.5, 0.1279], ["C", 0.0, 0.8333, 0.1279], ["C", 0.0, 0.3333, 0.1279], ["Si", 0.1667, 0.6667, 0.1705], ["Si", 0.3333, 0.0, 0.1705], ["Si", 0.1667, 0.1667, 0.1705], ["Si", 0.3333, 0.5, 0.1705], ["Si", 0.5, 0.8333, 0.1705], ["Si", 0.5, 0.3333, 0.1705], ["Si", 0.6667, 0.6667, 0.1705], ["Si", 0.8333, 0.0, 0.1705], ["Si", 0.6667, 0.1667, 0.1705], ["Si", 0.8333, 0.5, 0.1705], ["Si", 0.0, 0.8333, 0.1705], ["Si", 0.0, 0.3333, 0.1705], ["C", 1.0, 0.5, 0.1845], ["C", 0.1667, 0.8333, 0.1845], ["C", 0.0, 0.0, 0.1845], ["C", 0.1667, 0.3333, 0.1845], ["C", 0.3333, 0.6667, 0.1845], ["C", 0.3333, 0.1667, 0.1845], ["C", 0.5, 0.5, 0.1845], ["C", 0.6667, 0.8333, 0.1845], ["C", 0.5, 1.0, 0.1845], ["C", 0.6667, 0.3333, 0.1845], ["C", 0.8333, 0.6667, 0.1845], ["C", 0.8333, 0.1667, 0.1845], ["Si", 1.0, 0.5, 0.2273], ["Si", 0.1667, 0.8333, 0.2273], ["Si", 0.0, 0.0, 0.2273], ["Si", 0.1667, 0.3333, 0.2273], ["Si", 0.3333, 0.6667, 0.2273], ["Si", 0.3333, 0.1667, 0.2273], ["Si", 0.5, 0.5, 0.2273], ["Si", 0.6667, 0.8333, 0.2273], ["Si", 0.5, 1.0, 0.2273], ["Si", 0.6667, 0.3333, 0.2273], ["Si", 0.8333, 0.6667, 0.2273], ["Si", 0.8333, 0.1667, 0.2273], ["C", 0.1667, 0.6667, 0.2415], ["C", 0.3333, 0.0, 0.2415], ["C", 0.1667, 0.1667, 0.2415], ["C", 0.3333, 0.5, 0.2415], ["C", 0.5, 0.8333, 0.2415], ["C", 0.5, 0.3333, 0.2415], ["C", 0.6667, 0.6667, 0.2415], ["C", 0.8333, 0.0, 0.2415], ["C", 0.6667, 0.1667, 0.2415], ["C", 0.8333, 0.5, 0.2415], ["C", 0.0, 0.8333, 0.2415], ["C", 0.0, 0.3333, 0.2415], ["H", 0.1667, 0.6667, 0.2657], ["H", 0.3333, 0.0, 0.2657], ["H", 0.1667, 0.1667, 0.2657], ["H", 0.3333, 0.5, 0.2657], ["H", 0.5, 0.8333, 0.2657], ["H", 0.5, 0.3333, 0.2657], ["H", 0.6667, 0.6667, 0.2657], ["H", 0.8333, 0.0, 0.2657], ["H", 0.6667, 0.1667, 0.2657], ["H", 0.8333, 0.5, 0.2657], ["H", 0.0, 0.8333, 0.2657], ["H", 0.0, 0.3333, 0.2657], ["Si", 0.1654, 0.3239, 0.6925], ["O", 0.5963, 0.8478, 0.8027], ["Hf", 0.3172, 0.5099, 0.8132], ["O", 0.1917, 0.8367, 0.9625], ["O", 0.0514, 0.7788, 0.8639], ["O", 0.1511, 0.2754, 0.8988], ["Hf", 0.8106, 0.9426, 0.8659], ["O", 0.3468, 0.1204, 0.8924], ["O", 0.6364, 0.3113, 0.6529], ["O", 0.582, 0.7361, 0.7045], ["Hf", 0.7939, 0.8032, 0.6838], ["Si", 0.9296, 0.6549, 0.8854], ["O", 0.461, 0.5716, 0.782], ["O", 0.8128, 0.1546, 0.9632], ["Hf", 0.9197, 0.2195, 0.8017], ["Hf", 0.4844, 0.8339, 0.6857], ["O", 0.8366, 0.6853, 0.6545], ["O", 0.0041, 0.6179, 0.9117], ["O", 0.9062, 0.4279, 0.8022], ["Si", 0.8946, 0.3235, 0.6788], ["O", 0.6298, 0.5105, 0.822], ["Hf", 0.4931, 0.9492, 0.8132], ["O", 0.8915, 0.2935, 0.9176], ["Hf", 0.2477, 0.1256, 0.8067], ["O", 0.3343, 0.667, 0.9632], ["O", 0.4983, 0.9983, 0.6554], ["Hf", 0.2369, 0.8653, 0.7471], ["O", 0.6146, 0.8235, 0.8841], ["O", 0.2869, 0.3236, 0.8302], ["O", 0.8297, 0.8299, 0.7712], ["Hf", 0.2535, 0.9323, 0.8658], ["O", 0.3026, 0.467, 0.7059], ["O", 0.4449, 0.6246, 0.8487], ["O", 0.3409, 0.0444, 0.7111], ["O", 0.6069, 0.1514, 0.918], ["O", 0.7255, 0.531, 0.7679], ["O", 0.9635, 0.5419, 0.7126], ["O", 0.8208, 0.7249, 0.8974], ["O", 0.8431, 0.1085, 0.7614], ["O", 0.6728, 0.8241, 0.9626], ["Hf", 0.5265, 0.1722, 0.6865], ["O", 0.4553, 0.2441, 0.7954], ["O", 0.3203, 0.6841, 0.6566], ["O", 0.9945, 0.9821, 0.6556], ["O", 0.3317, 0.148, 0.657], ["O", 0.6628, 0.8475, 0.6548], ["Hf", 0.2941, 0.2633, 0.875], ["O", 0.8662, 0.1117, 0.8403], ["O", 0.1152, 0.41, 0.7876], ["O", 0.4392, 0.9452, 0.7675], ["O", 0.9353, 0.9453, 0.712], ["O", 0.1705, 0.3268, 0.6557], ["O", 0.9861, 0.4778, 0.6567], ["Hf", 0.7617, 0.4676, 0.7269], ["Si", 0.0806, 0.5472, 0.7942], ["O", 0.4232, 0.867, 0.8565], ["O", 0.3422, 0.1596, 0.962], ["O", 0.316, 0.9773, 0.8204], ["Hf", 0.6656, 0.6971, 0.7966], ["O", 0.8016, 0.5215, 0.8668], ["O", 0.0361, 0.5201, 0.9631], ["Hf", 0.0079, 0.2045, 0.9307], ["O", 0.5828, 0.0204, 0.7106], ["Hf", 0.1917, 0.6752, 0.9336], ["Si", 0.7486, 0.2369, 0.9387], ["O", 0.3029, 0.7615, 0.7123], ["O", 0.1602, 0.9896, 0.7663], ["O", 0.1569, 0.834, 0.6554], ["O", 0.5427, 0.3504, 0.7094], ["O", 0.4856, 0.428, 0.8849], ["Hf", 0.1585, 0.0112, 0.6877], ["O", 0.4976, 0.9969, 0.9651], ["O", 0.2823, 0.8713, 0.9087], ["O", 0.6806, 0.2808, 0.7542], ["O", 0.0926, 0.8205, 0.7113], ["O", 0.7061, 0.3305, 0.9623], ["O", 0.6706, 0.1462, 0.803], ["O", 0.7562, 0.2932, 0.699], ["Hf", 0.8276, 0.8313, 0.9383], ["O", 0.9862, 0.0026, 0.9618], ["O", 0.5053, 0.5094, 0.6558], ["O", 0.7307, 0.6218, 0.7085], ["Hf", 0.4004, 0.0509, 0.9334], ["O", 0.1166, 0.6739, 0.7693], ["O", 0.7669, 0.779, 0.8384], ["Hf", 0.5049, 0.5128, 0.6993], ["Hf", 0.6519, 0.5804, 0.8648], ["O", 0.1486, 0.3152, 0.963], ["O", 0.3195, 0.6531, 0.8992], ["Hf", 0.6667, 0.369, 0.797], ["O", 0.8985, 0.0055, 0.9072], ["O", 0.0148, 0.32, 0.7005], ["O", 0.8375, 0.6837, 0.963], ["O", 0.8392, 0.1899, 0.6548], ["O", 0.2075, 0.6245, 0.8197], ["O", 0.1738, 0.0671, 0.8495], ["Hf", 0.9762, 0.0062, 0.7559], ["Hf", 0.6468, 0.0861, 0.753], ["O", 0.1698, 0.1875, 0.7069], ["Si", 0.4402, 0.7369, 0.8743], ["Hf", 0.1225, 0.6743, 0.6869], ["O", 0.0603, 0.14, 0.793]]}, "definitions": "The barrier for holes is the channel's valence edge less the insulator's, and that for electrons is the insulator's conduction edge less the channel's. By our own rule, the glass's valence edge passes over one filled level for every 20 anions, which in oxides usually puts it 0.2 to 0.7 eV under the highest, and with nitrogen can put it further. Its conduction edge passes over up to as many empty levels that are spread over fewer than ten atoms.", "run_times": ["r²SCAN and HSE06 on the channel's crystal (8 atoms): 8 s on 16 vCPUs (Intel Xeon).", "melt, quench and vibrations of the glass with PET-MAD, 6 runs (105 atoms): 2,193 to 2,435 s each on 4 vCPUs (AMD EPYC).", "r²SCAN relaxation of the glass in the DFT code, 6 runs (105 atoms): 224 to 977 s each on 16 vCPUs (AMD EPYC, Intel Xeon).", "levels of the glass in the DFT code, once with HSE06 and twice with dielectric-dependent PBE0, 6 runs (105 atoms): 405 to 776 s each on 16 vCPUs (AMD EPYC, Intel Xeon).", "melt and quench of the insulator on the channel with PET-MAD, 10 runs (270 atoms): 1,029 to 2,276 s each on 16 vCPUs (AMD EPYC).", "r²SCAN relaxation of the stack in the DFT code, 10 runs (366 atoms): 193 to 1,001 s each on 16 vCPUs (AMD EPYC, Intel Xeon)."]}